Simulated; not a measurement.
{"formula": "Fr2LiYbBr6", "space_group": "Fm-3m", "property": "electric field gradients and quadrupole couplings", "method": {"name": "r²SCAN+rVV10", "program": "dft", "known_error": "In our tests on 74 crystals, none a known magnet or with a U, 83 quadrupole couplings lay typically 10% from the measured ones, but small ones can be far off, and in four salts with nearly degenerate d orbitals Fe's Mössbauer splittings were mostly 1.6 to 3 times too large."}, "notes": ["The gradients are for atoms at rest. Vzz is the tensor's principal value of largest size. A coupling is the size of eQVzz/h, for the isotope's tabulated quadrupole moment Q (Stone, IAEA, INDC(NDS)-0833, 2021).", "Spin–orbit coupling is left out, which can move the gradients at and beside Yb. In our tests it moved some heavy elements' by next to nothing, and Bi's in Bi₂Se₃ by over half.", "We haven't compared a gradient at Fr with measurement, so the known error doesn't cover it.", "The gradients are those of the magnetic state, whose order, uneven filling of the orbitals or slight distortion can give a site a gradient or an asymmetry that the structure's symmetry forbids. Where it makes a site's atoms differ, the largest is given. An NQR line leaves out the hyperfine field of that order, which would split it.", "The remaining notes are on the crystal's structure and ground state.", "Nearly all the compounds of Fr from which the hull is built are copies of like elements' compounds, so a missing competing phase is likelier than usual.", "r²SCAN binds trivalent Yb too weakly, by about 0.6 eV for each Yb atom beyond its usual error, and divalent YbCl₂ by 0.4, in our tests against measurement. It also puts Yb's filled 4f levels too high, which narrows the gap of a compound of divalent Yb or closes it.", "Beside the open 4f shell of trivalent Ce, Eu or Yb, the gap in r²SCAN+rVV10 usually opens at the 4f levels, and was 4 to 8 times too narrow in our tests on five oxides.", "r²SCAN+rVV10 can choose the wrong magnetic order, or give one to a crystal that really has none."], "caution": "The crystal's structure or ground state is in some doubt; see the notes after the results.", "values": {"sites": {"Fr": {"Vzz_1e21_V_per_m2": -0.159, "asymmetry": 0.0}, "Li": {"Vzz_1e21_V_per_m2": 0.0}, "Yb": {"Vzz_1e21_V_per_m2": null}, "Br": {"Vzz_1e21_V_per_m2": 12.2, "asymmetry": 0.19, "Vzz_axis": "along its bonds to Li and Yb", "isotope": "79Br", "quadrupole_coupling_size_MHz": 90.9, "highest_NQR_line_MHz": 45.7}}}, "structure": {"cell": {"a": 10.967}, "sites": [["Fr", "8c", 0.25, 0.25, 0.25], ["Li", "4a", 0, 0, 0], ["Yb", "4b", 0.5, 0.5, 0.5], ["Br", "24e", 0.2493, 0, 0]], "relaxed_in": "r²SCAN+rVV10", "starting_structure": "a guess, made by putting other elements into another crystal's structure, with its cell estimated from like compounds, by learned potentials and a fit to DFT's volumes"}, "ground_state": {"method": "r²SCAN+rVV10", "program": "dft", "energy_above_hull_meV_per_atom": 0, "magnetic_order": "antiferromagnetic"}, "notes_on_the_results": {"notes": ["In 10²¹ V/m², Vzz comes out as −1.57 (asymmetry 0.00) at Yb. That isn't given as a value, since the f shell may be partly filled, and this calculation can't be relied on for which of its orbitals are filled.", "By Löwdin's projections, Br's p orbital along the axis of Vzz holds 1.79 electrons, and the two across it 1.88 each on average. These counts move charge from anions to cations, so they compare only between sites with like neighbours, and to about 0.03 electron. In our tests an imbalance of under 0.2 electron followed the gradient poorly.", "The remaining notes are on the crystal's structure and ground state.", "A distortion to a lower symmetry strains the crystal by up to 0.8%, which is averaged out in the structure that is given."]}, "run_times": {"this_property": ["r²SCAN+rVV10 single point with electric field gradients (20 atoms, 64 k-points, spin-polarised): 45 s on 16 vCPUs (Intel Xeon).", "r²SCAN+rVV10 single point (20 atoms, 64 k-points, spin-polarised): 38 s on 16 vCPUs (AMD EPYC).", "Together these used 22 vCPU-minutes."]}}